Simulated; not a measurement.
{"formula": "Ba3CaP2N6", "space_group": "P-3m1", "property": "point defect", "of": {"defect": "Ba vacancy", "site_is_one_of": [["Ba", "1a", 0, 0, 0], ["Ba", "2d", "1/3", "2/3", 0.2985]]}, "method": {"name": "r²SCAN supercell at one k-point, searched from several starting structures in PBEsol, corrected for its size, and set against HSE06's band edges", "program": "VASP 6.6.1, with our DFT code for the band edges and the permittivity, and pydefect 0.10.1 for the correction"}, "notes": ["Charges from +2 to −2 were calculated, in a supercell of 72 atoms whose images lie 10.4 Å apart. There, at one mean-value k-point, away from Γ, VASP relaxed eight defect structures with PBEsol, and then, with r²SCAN, the best at each charge that the defect held. A relaxation stops, often at its first step in the second functional, once it is predicted to gain under 4 meV more in the first or 8 meV in the second, and that gain is counted. One that runs out of steps may have up to 50 meV left. The size correction (after Kumagai and Oba) uses a static permittivity of 11.8 to 18.5 by axis."], "caution": "Some of these results are doubtful; see the notes after them.", "structure": {"cell": {"a": 6.016, "c": 7.091}, "sites": [["Ba", "1a", 0, 0, 0], ["Ba", "2d", "1/3", "2/3", 0.2985], ["Ca", "1b", 0, 0, 0.5], ["P", "2d", "1/3", "2/3", 0.7315], ["N", "6i", 0.182, 0.818, 0.7205]], "relaxed_in": "r²SCAN", "starting_structure": "a calculated one from the Alexandria database"}, "values": {"stable_charges": null, "transition_levels": null, "formation_energy_with_fermi_level_at_valence_band_top_eV": null, "formation_energy_with_fermi_level_in_mid_gap_eV": null}, "ground_state": {"method": "r²SCAN", "program": "our DFT code", "energy_above_hull_meV_per_atom": 61, "magnetic_order": "none"}, "notes_on_the_results": {"notes": ["The band edges are HSE06's, by our DFT code, 1.6 eV apart. Aligned by the mean electrostatic potential, HSE06's valence-band top lies 0.54 eV below r²SCAN's, and its conduction-band bottom 0.27 eV above r²SCAN's, whose gap is 0.83 eV with the supercell's settings. Unless it is said below, a deep level stays put while those edges move, so its depth changes by that edge's shift.", "The defect's levels aren't settled, since at a charge of 0 and −2 the whole cell rearranged. Started from the same rearrangement, the perfect supercell falls by 0.78 eV in PBEsol, so at the search's rough settings the crystal itself isn't stable.", "These further numbers aren't settled. States at a charge of 0 and −2 aren't counted, since the whole cell rearranged. If they are counted, then by r²SCAN's own states, at 0 and −2, (0/−2) lies 0.38 eV above the valence-band top. A rearranged cell's energy may include the 0.78 eV that the perfect supercell gains too. The formation energy in mid-gap is then 2.54 eV, under the conditions of growth that favour the defect most.", "The remaining notes are on the crystal's structure and ground state.", "At its size, the gap in r²SCAN is typically 20 to 40% too narrow, by our tests, and can be under half the real one."], "on_the_method": {"known_error": "This sort of defect wasn't checked systematically, but donors' levels deeper than 0.1 eV were 0.4 eV from measured ones on average, and anion vacancies' 0.6 eV; formation energies were 0.5 eV off for Schottky and Frenkel pairs, nearly all in halides, and a like calculation of neutral oxygen vacancies was 0.8 eV off."}}, "run_times": {"this_property": ["Our DFT code, r²SCAN single point (12 atoms, 4×4×4 k-mesh): 9 s on 4 vCPUs (Intel Xeon).", "Our DFT code, HSE06 single point (12 atoms, 100 k-points): 19 s on 16 vCPUs (AMD EPYC).", "Our DFT code, r²SCAN single point with band energies (12 atoms, 100 k-points, bands at 4 k-points): 10 s on 4 vCPUs (Intel Xeon).", "Our DFT code, r²SCAN DFPT Γ-point phonons, permittivity and Born charges with their ground state (12 atoms, 5×5×5 k-mesh, further k-points of its own for the field's response): 19 s on 16 vCPUs (AMD EPYC).", "pydefect, finite-size charge corrections, 5 runs: 2 to 3 s each on 4 vCPUs, summing to 13 s.", "Its runs, timed or not, include those on the perfect crystal, and any on an element, but not those behind its hull of competing phases."]}}